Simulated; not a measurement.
{"formula": "Fe2Pd5Pt5", "space_group": "C2/m", "property": "magnetic moments under pressure", "method": {"name": "r²SCAN, from cells of slightly less and more volume with the shape and atoms relaxed, at 0 K", "program": "dft", "known_error": "In our tests of r²SCAN on three strongly magnetic metals, the net moment's fall with pressure was within 12% of the measured one in two of them, but three times too small in YFe₂, and in 29 crystals whose d ln m/d ln V was 1 or more, another meta-GGA found no magnetic order in half, and typically differed by a factor of two in the rest."}, "notes": ["The values leave out spin–orbit coupling.", "The remaining notes are on the crystal's structure and ground state.", "r²SCAN puts the magnetic metals Cr, Fe and Co too low in energy beside many of their compounds, so one that has been made can seem unstable, most of all where that element is among its competing phases.", "r²SCAN can give a metal moments that are too large, or that the real one lacks, and can choose the wrong order."], "values": {"log_moment_slope_with_log_volume": 0.51, "hydrostatic_bulk_modulus_GPa": 216}, "structure": {"cell": {"a": 11.648, "b": 3.869, "c": 8.742, "beta": 116.27}, "sites": [["Fe", "4i", 0.0843, 0, 0.7544], ["Pd", "2a", 0, 0, 0], ["Pd", "4i", 0.1639, 0, 0.4998], ["Pd", "4i", 0.2555, 0, 0.253], ["Pt", "2d", 0, 0.5, 0.5], ["Pt", "4i", 0.3318, 0, 0.999], ["Pt", "4i", 0.4219, 0, 0.7491]], "relaxed_in": "r²SCAN", "starting_structure": "a calculated one from the Alexandria database"}, "ground_state": {"method": "r²SCAN", "program": "dft", "energy_above_hull_meV_per_atom": 6, "magnetic_order": "ferromagnetic"}, "notes_on_the_results": {"notes": ["With 2% less and more volume (steps of 0.02 in ln V), and the shape and atoms relaxed, in the same magnetic order, the pressure changes by +4.55 and −4.09 GPa, which is a bulk modulus of 216 GPa. Each 1% of volume changes a by 0.33%, b by 0.32% and c by 0.34%, and the angles too.", "The integral of the spin density's size, which is 0.94 μB per atom, changes by −1.07% when squeezed and by +0.97% when stretched, so d ln m/d ln V is 0.51. The net moment changes by −0.105 and +0.094 μB per formula unit."]}, "run_times": {"this_property": ["r²SCAN relaxation in a fixed cell, 7 runs (12 atoms, 525 k-points, spin-polarised): from 58 s (1 step) to 2.0 min (4 steps) on 16 vCPUs (Intel Xeon), summing to 11 min."]}}